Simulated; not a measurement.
{"formula": "Nb4CoP", "space_group": "P4/mcc", "property": "surface energy and work function", "of": {"face": "(0 0 1)", "terminations": ["4 Nb, with CoP at 1.25 Å beneath it as cut", "CoP, with 4 Nb at 1.25 Å beneath it as cut"]}, "method": {"name": "r²SCAN on a slab", "program": "dft", "known_error": "In our r²SCAN tests, work functions were 0.2 eV too low on average and up to 0.7 (37 faces of 16 crystals), and five elements' mean surface energies within 21% of measurement; compounds' are untested."}, "notes": ["The slab has no spin, so any moment that Co would take up at the face is left out.", "The surface stress is rough: in our test on one face of a metal, it went from 0.8 to 1.9 N/m with the mesh and the thickness.", "The slab's two sides differ, so its energy and stress are their means, and any pair of numbers is in the order of the terminations.", "The slab is bare and stoichiometric. A learned potential (PET-OMat) chose its cut and starting positions, from which r²SCAN relaxed it, with its middle held. A reconstruction may have been missed, and no other thickness was tried.", "The remaining notes are on the crystal's structure and ground state.", "r²SCAN puts the magnetic metals Cr, Fe and Co too low in energy beside many of their compounds, so one that has been made can seem unstable, most of all where that element is among its competing phases."], "values": {"mean_surface_energy_J_per_m2": 2.44, "work_function_eV": [4.25, 4.24], "mean_tensile_surface_stress_averaged_over_directions_N_per_m": 2.3, "outer_atoms_move_out_from_slab_middle_A": [{"Nb": -0.16}, {"Co": -0.12, "P": -0.16}]}, "structure": {"cell": {"a": 6.122, "c": 4.998}, "sites": [["Nb", "8m", 0.1576, 0.3339, 0], ["Co", "2a", 0, 0, 0.25], ["P", "2c", 0.5, 0.5, 0.25]], "relaxed_in": "r²SCAN", "starting_structure": "a measured one from the Crystallography Open Database", "slab": {"atoms": 36, "thickness_A": 15.0, "surface_cell": {"a": 6.12, "b": 6.12, "gamma": 90.0}}}, "ground_state": {"method": "r²SCAN", "program": "dft", "energy_above_hull_meV_per_atom": 74, "magnetic_order": "none"}, "notes_on_the_results": {"notes": ["The cut breaks 32.0 Nb–Nb (2.93 to 3.22 Å), 10.7 Nb–Co (2.58 Å), 10.7 Nb–P (2.64 Å), 2.7 Co–Co (2.50 Å) and 2.7 P–P (2.50 Å) bonds per nm², for the two new faces together.", "Another cut of this face gives 2.43 J/m²."]}, "run_times": {"this_property": ["The learned potential PET-OMat, first guess at the structure, which DFT may not use (12 atoms): 8 s on 4 vCPUs (Intel Xeon).", "The learned potential PET-OMat, screening and relaxations of candidate slabs, 3 runs (at most 112 atoms): from 38 s (1 face) to 1.9 min (13 faces) on 16 vCPUs (Intel Xeon), summing to 3.2 min.", "r²SCAN relaxation in a fixed cell, 5 runs (cell with vacuum): from 23 s (36 atoms, 36 k-points, 5 steps) to 2.0 min (72 atoms, 18 k-points, 7 steps) on 16 vCPUs, summing to 6.5 min.", "r²SCAN single point, 9 runs: from 18 s (12 atoms, 1,053 k-points) to 3.6 min (72 atoms, 45 k-points, cell with vacuum) on 16 vCPUs, summing to 8.2 min.", "Together these used 4.8 vCPU-hours.", "These runs were for 5 cuts of its faces together."]}}